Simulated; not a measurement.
{"formula": "Cu4CoBr6F", "space_group": "Cm", "property": "plasma frequency and Fermi velocity", "method": {"name": "r²SCAN+U (U = 2.3 eV on Co)", "program": "The DFT code and BoltzTraP2 26.3.1", "known_error": "In our tests on 28 metals, its plasma frequencies missed the measured ones by 13% in the median and were mostly too high, most of all in the magnets Fe and FeSn, at 1.7 and 2.6 times the measured."}, "notes": ["BoltzTraP2 interpolated the bands from 544 irreducible k-points. The sums over the Fermi surface are at 300 K, without spin–orbit coupling. The plasma frequency is Drude's, unscreened. All electrons are taken to have one mean free path λ, which isn't calculated. Correlations that make electrons heavier are left out.", "These figures depend on the U, and this method can leave a real Mott insulator metallic.", "These are the figures of the magnetic order that is given, and can change much with that order.", "The remaining notes are on the crystal's structure and ground state.", "r²SCAN binds monovalent Cu in halides too weakly against divalent Cu and the metal, by 0.3 to 0.5 eV for each Cu atom in our tests against measurement. So it makes the real CuCl, CuBr and CuI unstable, and halides with less Cu too stable.", "r²SCAN+U can choose the wrong magnetic order, or give one to a crystal that really has none.", "With a U, an order of the d orbitals can distort a crystal far more than it really does."], "caution": "The crystal's structure or ground state is in some doubt; see the notes after the results.", "structure": {"cell": {"a": 12.549, "b": 7.612, "c": 7.418, "beta": 125.16}, "sites": [["Cu", "2a", 0, 0, 0], ["Cu", "2a", 0.0461, 0, 0.5927], ["Cu", "4b", 0.2597, 0.2381, 0.0878], ["Co", "2a", 0.3968, 0, 0.7001], ["Br", "2a", 0.1475, 0, 0.398], ["Br", "2a", 0.6361, 0, 0.0381], ["Br", "4b", 0.3525, 0.2554, 0.8798], ["Br", "4b", 0.4303, 0.2276, 0.4786], ["F", "2a", 0.1464, 0, 0.9458]], "relaxed_in": "r²SCAN+U (U = 2.3 eV on Co)", "starting_structure": "a calculated one, made by putting other elements into a structure from the Materials Project or the Crystallography Open Database and relaxing it with the learned potential PET-OMat"}, "values": {"plasma_frequency_eV": 0.67, "rms_fermi_velocity_1e5_m_per_s": 0.74, "resistivity_times_mean_free_path_1e-16_ohm_m2": 90.0, "lowest_plasma_frequency_eV": 0.63, "highest_plasma_frequency_eV": 0.72, "resistivity_times_mean_free_path_along_best_axis_1e-16_ohm_m2": 79.2, "resistivity_times_mean_free_path_along_worst_axis_1e-16_ohm_m2": 104, "spin_polarisation_of_current_percent": 100}, "ground_state": {"method": "r²SCAN+U", "program": "dft", "energy_above_hull_meV_per_atom": 148, "magnetic_order": "ferromagnetic"}, "notes_on_the_results": {"notes": ["The plasma frequency is 0.72 eV along b, 0.66 at 13° from the normal to the ab plane and 0.63 at 13° from a, with a root mean square of 0.67.", "The resistivity times λ is 79.2 × 10⁻¹⁶ Ω m² along b, 90.1 at 14° from the normal to the ab plane and 104 at 14° from a, with a harmonic mean of 90.0.", "The mean plasma frequency is 0.67 eV for the majority spin and 0.01 eV for the minority spin, which add in squares. In these sums the two spins have 0.76 and 0.00 states per eV and atom. With one relaxation time, the current's spin polarisation is 100%, in favour of the majority spin.", "The remaining notes are on the crystal's structure and ground state.", "The crystal's relaxation moved far from the starting structure.", "The crystal's relaxation began in space group F-43m with 12 atoms in the primitive cell, and didn't keep that symmetry.", "The ground state's Fermi level lies about 0.1 eV below a gap of about 1.3 eV, with 1 hole between them for every 12 atoms.", "The crystal comes out as a metal with its U, which suits insulators: a U favours moments, and an order of charges or orbitals that would open a gap can be missed."]}, "run_times": {"this_property": ["r²SCAN+U single point with band energies, 6 runs (12 atoms, 336 k-points, spin-polarised): from 35 s (bands at 86 k-points) to 3.8 min (bands at 320 k-points) on 16 vCPUs, summing to 16 min.", "BoltzTraP2, band interpolation and Boltzmann transport, 3 runs (12 atoms, 14 bands): from 4 s (86 irreducible k-points) to 6 s (205 irreducible k-points) on 4 vCPUs, summing to 15 s.", "Together these used 4.2 vCPU-hours."]}}